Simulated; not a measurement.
{"formula": "NaZnHP2O7", "space_group": "P-1", "property": "infrared spectrum", "method": {"name": "r²SCAN, from the harmonic vibrations at Γ and the Born charges", "program": "dft", "known_error": "In our tests of r²SCAN on 200 measured infrared and Raman lines of 41 crystals, half of the frequencies were within 1.6% and nine in ten within 7%, soft ones worst, but no intensity was compared with a measurement."}, "notes": ["By symmetry, the optical modes are 36Ag, seen in Raman spectra alone; and 33Au, seen in infrared spectra alone.", "Only a few kinds of bond are examined in naming a mode's motion, so it may also stretch others.", "The lines are at their harmonic, transverse frequencies. Stability away from Γ wasn't calculated. Intensities are areas, averaged over directions and for a mole of the formula as it's written. A relative one has the largest as 100, and is null where symmetry forbids the line. Only the main shares of the kinetic energy are given.", "The remaining notes are on the crystal's structure and ground state.", "The gap in r²SCAN is typically 20 to 30% too narrow, by our tests."], "caution": "Some of these results are doubtful; see the notes after them.", "values": {"infrared_active_lines": 33, "strongest_line_cm-1": 2196, "its_intensity_km_per_mol": 4133, "total_intensity_km_per_mol": 12208, "highest_polar_longitudinal_frequency_cm-1": 2341, "lines": [{"frequency_cm-1": 84, "symmetry": "Ag", "relative_intensity": null, "raman_active": true, "kinetic_energy": "Na 85%"}, {"frequency_cm-1": 92, "symmetry": "Au", "relative_intensity": 1, "raman_active": false, "kinetic_energy": "Na 82%"}, {"frequency_cm-1": 100, "symmetry": "Ag", "relative_intensity": null, "raman_active": true, "kinetic_energy": "O 76%"}, {"frequency_cm-1": 107, "symmetry": "Ag", "relative_intensity": null, "raman_active": true, "kinetic_energy": "Zn 61%, O 26%"}, {"frequency_cm-1": 111, "symmetry": "Au", "relative_intensity": 0, "raman_active": false, "kinetic_energy": "O 53%, Zn 25%, Na 17%"}, {"frequency_cm-1": 125, "symmetry": "Ag", "relative_intensity": null, "raman_active": true, "kinetic_energy": "O 41%, Na 26%, P 22%"}, {"frequency_cm-1": 127, "symmetry": "Au", "relative_intensity": 0, "raman_active": false, "kinetic_energy": "O 44%, Zn 36%"}, {"frequency_cm-1": 130, "symmetry": "Ag", "relative_intensity": null, "raman_active": true, "kinetic_energy": "Zn 32%, O 32%, Na 20%"}, {"frequency_cm-1": 137, "symmetry": "Ag", "relative_intensity": null, "raman_active": true, "kinetic_energy": "O 54%, Zn 26%"}, {"frequency_cm-1": 149, "symmetry": "Ag", "relative_intensity": null, "raman_active": true, "kinetic_energy": "Zn 57%, O 25%"}, {"frequency_cm-1": 157, "symmetry": "Au", "relative_intensity": 2, "raman_active": false, "kinetic_energy": "O 44%, Zn 25%, Na 21%"}, {"frequency_cm-1": 163, "symmetry": "Ag", "relative_intensity": null, "raman_active": true, "kinetic_energy": "O 48%, Zn 22%, P 16%"}, {"frequency_cm-1": 174, "symmetry": "Au", "relative_intensity": 1, "raman_active": false, "kinetic_energy": "O 74%, Zn 18%"}, {"frequency_cm-1": 181, "symmetry": "Ag", "relative_intensity": null, "raman_active": true, "kinetic_energy": "O 70%"}, {"frequency_cm-1": 185, "symmetry": "Au", "relative_intensity": 3, "raman_active": false, "kinetic_energy": "O 40%, Zn 31%, Na 24%"}, {"frequency_cm-1": 196, "symmetry": "Ag", "relative_intensity": null, "raman_active": true, "kinetic_energy": "Na 54%, O 32%"}, {"frequency_cm-1": 199, "symmetry": "Au", "relative_intensity": 3, "raman_active": false, "kinetic_energy": "O 43%, Na 41%"}, {"frequency_cm-1": 207, "symmetry": "Ag", "relative_intensity": null, "raman_active": true, "kinetic_energy": "O 60%, Na 18%"}, {"frequency_cm-1": 209, "symmetry": "Au", "relative_intensity": 3, "raman_active": false, "kinetic_energy": "Na 43%, O 32%, Zn 23%"}, {"frequency_cm-1": 222, "symmetry": "Ag", "relative_intensity": null, "raman_active": true, "kinetic_energy": "Na 43%, O 33%, Zn 15%"}, {"frequency_cm-1": 226, "symmetry": "Au", "relative_intensity": 2, "raman_active": false, "kinetic_energy": "O 46%, P 22%, Zn 17%"}, {"frequency_cm-1": 234, "symmetry": "Au", "relative_intensity": 2, "raman_active": false, "kinetic_energy": "O 63%, Zn 20%"}, {"frequency_cm-1": 254, "symmetry": "Au", "relative_intensity": 2, "raman_active": false, "kinetic_energy": "O 80%", "motion": "bends HP₂O₇ groups"}, {"frequency_cm-1": 258, "symmetry": "Ag", "relative_intensity": null, "raman_active": true, "kinetic_energy": "O 68%, Zn 16%", "motion": "stretches Zn–O"}, {"frequency_cm-1": 264, "symmetry": "Ag", "relative_intensity": null, "raman_active": true, "kinetic_energy": "O 79%", "motion": "bends HP₂O₇ groups"}, {"frequency_cm-1": 296, "symmetry": "Au", "relative_intensity": 2, "raman_active": false, "kinetic_energy": "O 83%", "motion": "stretches Zn–O"}, {"frequency_cm-1": 301, "symmetry": "Ag", "relative_intensity": null, "raman_active": true, "kinetic_energy": "O 84%", "motion": "bends HP₂O₇ groups"}, {"frequency_cm-1": 335, "symmetry": "Au", "relative_intensity": 1, "raman_active": false, "kinetic_energy": "O 87%", "motion": "bends HP₂O₇ groups"}, {"frequency_cm-1": 336, "symmetry": "Ag", "relative_intensity": null, "raman_active": true, "kinetic_energy": "O 88%", "motion": "bends HP₂O₇ groups"}, {"frequency_cm-1": 357, "symmetry": "Ag", "relative_intensity": null, "raman_active": true, "kinetic_energy": "O 94%", "motion": "bends HP₂O₇ groups"}, {"frequency_cm-1": 365, "symmetry": "Au", "relative_intensity": 0, "raman_active": false, "kinetic_energy": "O 91%", "motion": "bends HP₂O₇ groups"}, {"frequency_cm-1": 377, "symmetry": "Au", "relative_intensity": 3, "raman_active": false, "kinetic_energy": "O 84%", "motion": "bends HP₂O₇ groups"}, {"frequency_cm-1": 383, "symmetry": "Ag", "relative_intensity": null, "raman_active": true, "kinetic_energy": "O 80%, P 18%", "motion": "bends HP₂O₇ groups"}, {"frequency_cm-1": 406, "symmetry": "Ag", "relative_intensity": null, "raman_active": true, "kinetic_energy": "O 95%", "motion": "bends HP₂O₇ groups"}, {"frequency_cm-1": 415, "symmetry": "Au", "relative_intensity": 9, "raman_active": false, "kinetic_energy": "O 89%", "motion": "bends HP₂O₇ groups"}, {"frequency_cm-1": 467, "symmetry": "Au", "relative_intensity": 5, "raman_active": false, "kinetic_energy": "O 75%, P 22%", "motion": "bends HP₂O₇ groups"}, {"frequency_cm-1": 477, "symmetry": "Ag", "relative_intensity": null, "raman_active": true, "kinetic_energy": "O 85%", "motion": "bends HP₂O₇ groups"}, {"frequency_cm-1": 500, "symmetry": "Ag", "relative_intensity": null, "raman_active": true, "kinetic_energy": "O 74%, P 24%", "motion": "bends HP₂O₇ groups"}, {"frequency_cm-1": 501, "symmetry": "Au", "relative_intensity": 8, "raman_active": false, "kinetic_energy": "O 81%, P 18%", "motion": "bends HP₂O₇ groups"}, {"frequency_cm-1": 513, "symmetry": "Au", "relative_intensity": 14, "raman_active": false, "kinetic_energy": "O 64%, P 35%", "motion": "bends HP₂O₇ groups"}, {"frequency_cm-1": 520, "symmetry": "Ag", "relative_intensity": null, "raman_active": true, "kinetic_energy": "O 69%, P 29%", "motion": "bends HP₂O₇ groups"}, {"frequency_cm-1": 543, "symmetry": "Au", "relative_intensity": 2, "raman_active": false, "kinetic_energy": "O 76%, P 22%", "motion": "bends HP₂O₇ groups"}, {"frequency_cm-1": 551, "symmetry": "Ag", "relative_intensity": null, "raman_active": true, "kinetic_energy": "O 77%, P 21%", "motion": "bends HP₂O₇ groups"}, {"frequency_cm-1": 562, "symmetry": "Ag", "relative_intensity": null, "raman_active": true, "kinetic_energy": "O 74%, P 24%", "motion": "bends HP₂O₇ groups"}, {"frequency_cm-1": 565, "symmetry": "Au", "relative_intensity": 1, "raman_active": false, "kinetic_energy": "O 84%", "motion": "bends HP₂O₇ groups"}, {"frequency_cm-1": 591, "symmetry": "Au", "relative_intensity": 1, "raman_active": false, "kinetic_energy": "O 83%, P 17%", "motion": "bends HP₂O₇ groups"}, {"frequency_cm-1": 602, "symmetry": "Ag", "relative_intensity": null, "raman_active": true, "kinetic_energy": "O 81%, P 18%", "motion": "bends HP₂O₇ groups"}, {"frequency_cm-1": 718, "symmetry": "Au", "relative_intensity": 2, "raman_active": false, "kinetic_energy": "P 54%, O 46%", "motion": "stretches P–O symmetrically"}, {"frequency_cm-1": 738, "symmetry": "Ag", "relative_intensity": null, "raman_active": true, "kinetic_energy": "O 50%, P 49%", "motion": "stretches P–O symmetrically"}, {"frequency_cm-1": 913, "symmetry": "Ag", "relative_intensity": null, "raman_active": true, "kinetic_energy": "O 78%, P 17%", "motion": "stretches P–O"}, {"frequency_cm-1": 919, "symmetry": "Au", "relative_intensity": 20, "raman_active": false, "kinetic_energy": "O 81%, P 17%", "motion": "stretches P–O"}, {"frequency_cm-1": 977, "symmetry": "Au", "relative_intensity": 12, "raman_active": false, "kinetic_energy": "O 70%, P 27%", "motion": "stretches P–O"}, {"frequency_cm-1": 986, "symmetry": "Ag", "relative_intensity": null, "raman_active": true, "kinetic_energy": "O 69%, H 18%", "motion": "stretches P–O"}, {"frequency_cm-1": 993, "symmetry": "Au", "relative_intensity": 15, "raman_active": false, "kinetic_energy": "O 67%, H 19%", "motion": "stretches P–O"}, {"frequency_cm-1": 1021, "symmetry": "Ag", "relative_intensity": null, "raman_active": true, "kinetic_energy": "O 57%, P 27%, H 16%", "motion": "stretches P–O"}, {"frequency_cm-1": 1033, "symmetry": "Au", "relative_intensity": 12, "raman_active": false, "kinetic_energy": "O 51%, H 38%", "motion": "stretches P–O"}, {"frequency_cm-1": 1048, "symmetry": "Ag", "relative_intensity": null, "raman_active": true, "kinetic_energy": "O 64%, H 23%", "motion": "stretches P–O"}, {"frequency_cm-1": 1070, "symmetry": "Ag", "relative_intensity": null, "raman_active": true, "kinetic_energy": "O 61%, P 27%", "motion": "stretches P–O"}, {"frequency_cm-1": 1071, "symmetry": "Au", "relative_intensity": 19, "raman_active": false, "kinetic_energy": "O 54%, P 30%, H 16%", "motion": "stretches P–O antisymmetrically"}, {"frequency_cm-1": 1076, "symmetry": "Au", "relative_intensity": 21, "raman_active": false, "kinetic_energy": "O 51%, P 25%, H 24%", "motion": "stretches P–O"}, {"frequency_cm-1": 1110, "symmetry": "Ag", "relative_intensity": null, "raman_active": true, "kinetic_energy": "O 44%, P 31%, H 25%", "motion": "stretches P–O antisymmetrically"}, {"frequency_cm-1": 1136, "symmetry": "Ag", "relative_intensity": null, "raman_active": true, "kinetic_energy": "O 58%, P 39%", "motion": "stretches P–O antisymmetrically"}, {"frequency_cm-1": 1141, "symmetry": "Au", "relative_intensity": 9, "raman_active": false, "kinetic_energy": "O 58%, P 40%", "motion": "stretches P–O"}, {"frequency_cm-1": 1179, "symmetry": "Ag", "relative_intensity": null, "raman_active": true, "kinetic_energy": "O 55%, P 44%", "motion": "stretches P–O antisymmetrically"}, {"frequency_cm-1": 1201, "symmetry": "Au", "relative_intensity": 16, "raman_active": false, "kinetic_energy": "O 56%, P 43%", "motion": "stretches P–O antisymmetrically"}, {"frequency_cm-1": 1386, "symmetry": "Ag", "relative_intensity": null, "raman_active": true, "kinetic_energy": "H 94%", "motion": "bends HP₂O₇ groups"}, {"frequency_cm-1": 1400, "symmetry": "Au", "relative_intensity": 5, "raman_active": false, "kinetic_energy": "H 92%", "motion": "bends HP₂O₇ groups"}, {"frequency_cm-1": 2196, "symmetry": "Au", "relative_intensity": 100, "raman_active": false, "kinetic_energy": "H 89%", "motion": "stretches O–H"}, {"frequency_cm-1": 2202, "symmetry": "Ag", "relative_intensity": null, "raman_active": true, "kinetic_energy": "H 89%", "motion": "stretches O–H"}]}, "structure": {"cell": {"a": 6.523, "b": 6.484, "c": 6.687, "alpha": 83.99, "beta": 66.47, "gamma": 87.5}, "sites": [["Na", "2i", 0.1885, 0.3411, 0.261], ["Zn", "2i", 0.2177, 0.8527, 0.8768], ["H", "2i", 0.0773, 0.7145, 0.2973], ["P", "2i", 0.2384, 0.3588, 0.7804], ["P", "2i", 0.3353, 0.8785, 0.3647], ["O", "2i", 0.1171, 0.4098, 0.6291], ["O", "2i", 0.1352, 0.1698, 0.9459], ["O", "2i", 0.1626, 0.8825, 0.5948], ["O", "2i", 0.2292, 0.7944, 0.2162], ["O", "2i", 0.2648, 0.5372, 0.8968], ["O", "2i", 0.452, 0.0794, 0.2522], ["O", "2i", 0.4851, 0.2906, 0.6223]], "relaxed_in": "r²SCAN", "starting_structure": "a calculated one from the Materials Project"}, "ground_state": {"method": "r²SCAN", "program": "dft", "energy_above_hull_meV_per_atom": 0, "magnetic_order": "none"}, "notes_on_the_results": {"notes": ["The Born charges, as means over directions and each element's atoms, are 1.15 for Na, 2.43 for Zn, 0.96 for H, 3.51 for P and −1.65 for O. A line's dipole needn't follow from the mean Born charges, since their principal values run from 0.28 to 2.26 for H and from −3.32 to −0.84 for O.", "A proton lies in a short hydrogen bond, which harmonic vibrations describe poorly."]}, "run_times": {"this_property": ["r²SCAN DFPT Γ-point phonons, permittivity and Born charges with their ground state (24 atoms, 48 k-points, further k-points of its own for the field's response): 2.0 min on 16 vCPUs (Intel Xeon)."]}}